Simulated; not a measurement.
{"formula": "YScSb2", "space_group": "P4/mmm", "property": "electric field gradients and quadrupole couplings", "method": {"name": "r²SCAN+rVV10", "program": "dft", "known_error": "In our tests on 74 crystals, 83 quadrupole couplings of various elements lay typically 10% from the measured ones, and within 25% four times in five, though small ones can be far off."}, "notes": ["The gradients are for atoms at rest. Vzz is the tensor's principal value of largest size. A coupling is the size of eQVzz/h, for the isotope's tabulated quadrupole moment Q (Stone, IAEA, INDC(NDS)-0833, 2021). A site's number counts its element's sites in the structure's order.", "Spin–orbit coupling is left out, which can move the gradients at and beside Sb. In our tests it moved some heavy elements' by next to nothing, and Bi's in Bi₂Se₃ by over half."], "caution": "Some of these results are doubtful; see the notes after them.", "structure": {"cell": {"a": 4.269, "c": 6.035}, "sites": [["Y", "1a", 0, 0, 0], ["Sc", "1d", 0.5, 0.5, 0.5], ["Sb", "1b", 0, 0, 0.5], ["Sb", "1c", 0.5, 0.5, 0]], "relaxed_in": "r²SCAN+rVV10", "starting_structure": "a calculated one from the Alexandria database"}, "values": {"sites": {"Y": {"Vzz_1e21_V_per_m2": 0.31, "asymmetry": 0.0}, "Sc": {"Vzz_1e21_V_per_m2": -0.14, "asymmetry": 0.0, "isotope": "45Sc", "quadrupole_coupling_size_MHz": 0.745, "highest_NQR_line_MHz": 0.16}, "Sb1": {"Vzz_1e21_V_per_m2": -7.33, "asymmetry": 0.0, "Vzz_axis": "along c (towards a neighbouring Y)", "isotope": "121Sb", "quadrupole_coupling_size_MHz": 96.3, "highest_NQR_line_MHz": 28.9}, "Sb2": {"Vzz_1e21_V_per_m2": 7.44, "asymmetry": 0.0, "Vzz_axis": "along c (towards a neighbouring Sc)", "isotope": "121Sb", "quadrupole_coupling_size_MHz": 97.7, "highest_NQR_line_MHz": 29.3}}}, "ground_state": {"method": "r²SCAN+rVV10", "program": "dft", "energy_above_hull_meV_per_atom": 39, "magnetic_order": "none"}, "notes_on_the_results": {"notes": ["By Löwdin's projections, Sb1's p orbital along the axis of Vzz holds 1.36 electrons, and the two across it 1.35 each on average; Sb2's p orbital along the axis of Vzz holds 1.33 electrons, and the two across it 1.34 each on average. These counts move charge from anions to cations, so they compare only between sites with like neighbours, and to about 0.03 electron. In our tests an imbalance of under 0.2 electron followed the gradient poorly.", "At Y and Sc, a coarser mesh of k-points may change the gradient by up to a quarter, or by 0.04 × 10²¹ V/m² where it is small.", "The remaining notes are on the crystal's structure and ground state.", "Another structure of this formula, one from Alexandria in space group R-3m, lies 29 meV per atom below the crystal."]}, "run_times": {"this_property": ["r²SCAN+rVV10 single point with electric field gradients, 2 runs (4 atoms): 8 s (3,528 k-points) and 14 s (8,788 k-points) on 16 vCPUs (Intel Xeon).", "r²SCAN+rVV10 single point (4 atoms, 1,936 k-points): 28 s on 4 vCPUs (Intel Xeon).", "Together these used 7.7 vCPU-minutes."]}}